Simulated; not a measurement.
{"formula": "La2Cu2AsO2Se", "space_group": "P4mm", "property": "Bader charges", "method": {"name": "r²SCAN, with Bader's analysis of the density", "program": "our DFT code", "known_error": "In our tests on over 100 crystals, our DFT code's and VASP's mean charges of an element differed by 0.01 e in the median, and by about 0.3 e at most, in perchlorates, where our DFT code's match a calculation with all the electrons."}, "notes": ["A Bader charge is not an oxidation state: in a salt it's usually smaller, and in an alloy it also counts how the atoms share the space.", "Our own script averages the atoms' charges, and gives any maximum of the density on a bond between two like atoms of a non-metal or metalloid to those atoms.", "Electrons between the atoms, as in an electride, count as an atom's unless the density has a maximum there."], "structure": {"cell": {"a": 4.019, "c": 9.055}, "sites": [["La", "1a", 0, 0, 0], ["La", "1b", 0.5, 0.5, 0.2762], ["Cu", "2c", 0.5, 0, 0.6302], ["As", "1a", 0, 0, 0.4798], ["O", "2c", 0.5, 0, 0.1371], ["Se", "1b", 0.5, 0.5, 0.806]], "relaxed_in": "r²SCAN", "starting_structure": "a calculated one from the Open Quantum Materials Database"}, "values": {"mean_charges_e": {"La": 2.02, "Cu": 0.28, "As": -0.87, "O": -1.34, "Se": -1.04}, "mean_basin_volumes_Å3": {"La": 19.5, "Cu": 14.0, "As": 25.7, "O": 13.1, "Se": 27.3}}, "ground_state": {"method": "r²SCAN", "program": "our DFT code", "energy_above_hull_meV_per_atom": 51, "magnetic_order": "none"}, "run_times": {"this_property": ["Our DFT code, r²SCAN single point with Bader charges (8 atoms, 576 k-points): 56 s on 4 vCPUs (AMD EPYC)."]}}